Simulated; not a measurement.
{"formula": "Zn3In2O6", "space_group": "R3m", "property": "effective masses", "method": {"name": "r²SCAN without spin–orbit coupling or phonons, as the bare bands' conductivity masses, averaged over each edge's carriers at 300 K", "program": "The DFT code and BoltzTraP2 26.3.1"}, "notes": ["A carrier's mass is the harmonic mean over directions.", "The distance to the next band is the least at one k-point, among the states within 0.1 eV of the edge.", "Spin–orbit coupling on its heavy atoms can change the masses markedly.", "Values are capped at 50 mₑ. A heavier mass is only rough, and the interpolation's noise can make it far too light.", "The remaining notes are on the crystal's structure and ground state.", "The gap of an oxide of Zn, Cd, In or tetravalent Sn in r²SCAN is often half the real one."], "caution": "Some of these results are doubtful; see the notes after them.", "values": {"electron_mass_mₑ": 0.21, "electron_masses_by_direction_mₑ": {"in the ab plane": 0.21, "along c": 0.2}, "electron_density_of_states_mass_mₑ": 0.2, "effective_density_of_conduction_states_at_300_K_per_cm3": 2.2e+18, "conduction_bottom_at": "Γ", "distance_to_the_next_conduction_band_eV": 1.6, "hole_mass_mₑ": 2.3, "hole_masses_by_direction_mₑ": {"in the ab plane": 1.5, "along c": "over 50"}, "hole_density_of_states_mass_mₑ": 4.2, "effective_density_of_valence_states_at_300_K_per_cm3": 2.1e+20, "valence_top_at": "Γ", "distance_to_the_next_valence_band_eV": 0.0}, "structure": {"cell": {"a": 3.409, "c": 41.712}, "sites": [["Zn", "3a", 0, 0, 0], ["Zn", "3a", 0, 0, 0.1312], ["Zn", "3a", 0, 0, 0.5239], ["In", "3a", 0, 0, 0.2619], ["In", "3a", 0, 0, 0.3992], ["O", "3a", 0, 0, 0.0673], ["O", "3a", 0, 0, 0.1784], ["O", "3a", 0, 0, 0.3471], ["O", "3a", 0, 0, 0.452], ["O", "3a", 0, 0, 0.571], ["O", "3a", 0, 0, 0.9536]], "relaxed_in": "r²SCAN", "starting_structure": "a calculated one from the Alexandria database"}, "ground_state": {"method": "r²SCAN", "program": "dft", "energy_above_hull_meV_per_atom": 84, "magnetic_order": "none"}, "notes_on_the_results": {"notes": ["Holes, whose edge lies at Γ: 1.51 mₑ in the ab plane and 250 along c, with a harmonic mean of 2.26. Their density-of-states mass, with all bands and valleys, is 4.18 mₑ. Two bands meet at the edge, to within 5 meV.", "The gap of these bands, 1.08 eV, is well under HSE06's with spin–orbit coupling, 2.21, so a light band's mass is probably too light.", "The remaining notes are on the crystal's structure and ground state.", "Another structure of this formula, one from the Materials Project in space group P2_1/m, lies 44 meV per atom below the crystal."], "on_the_method": {"known_error": "These bands' gap is far from HSE06's, which our tests don't cover, and a light band's mass can then be off by a factor of two or more."}}, "run_times": {"this_property": ["r²SCAN single point with band energies, 5 runs (11 atoms, 100 k-points): from 6 s (bands at 1 k-point) to 17 s (bands at 91 k-points) on 4 vCPUs (AMD EPYC), summing to 63 s.", "r²SCAN single point with band energies, 2 runs (11 atoms, 100 k-points, bands at 320 k-points): 11 to 15 s each on 16 vCPUs (AMD EPYC).", "BoltzTraP2, band interpolation and Boltzmann transport (11 atoms, 6 bands, 231 irreducible k-points): 12 s on 4 vCPUs (Intel Xeon).", "Together these used 12 vCPU-minutes."]}}